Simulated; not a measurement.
{"formula": "CsRhF5", "space_group": "Imma", "property": "relaxed structure and formation energy", "method": {"name": "r²SCAN", "program": "dft", "known_error": "On oxides and halides in our tests, it missed measured formation enthalpies by 0.07 eV per atom and volumes by 1% on average. Its competing phases and elements may have used any of our builds. Put on one zero, their energies agreed within 0.13 meV per atom in nine of ten, but about one magnetic run in fifty ended in another state."}, "notes": ["A learned potential took the relaxation's first steps, and DFT finished it. No distortion of lower symmetry was looked for, except any that an order of spins or orbitals brings, so the crystal may be unstable against one.", "The hull is built from a list of measured and predicted phases of these elements, in the same method. Most of those were relaxed by a learned potential and then loosely by DFT, which in a few left the potential's cell as it was.", "In our tests the cohesive energies of 22 transition metals missed by 0.4 eV per atom on average, and a compound carries its elements' errors in proportion.", "A label such as F1 counts that element's sites, in the structure's order.", "The formation energy is relative to bcc Cs, fcc Rh and F₂ molecules.", "The calculation leaves out spin–orbit coupling, which is strong on Rh, and can change or remove the moments, and with them the order and any gap.", "r²SCAN can choose the wrong magnetic order, or give one to a crystal that really has none."], "caution": "Some of these results are doubtful; see the notes after them.", "values": {"formation_energy_eV_per_atom": -2.184, "energy_above_hull_meV_per_atom": 32, "cohesive_energy_eV_per_atom": 3.69, "band_gap_eV": 0.86, "gap_is_direct": true, "least_direct_gap_eV": 0.86, "density_g_per_cm3": 4.1, "volume_Å3_per_atom": 19.15, "magnetic_order": "antiferromagnetic", "kind_of_order_is_decided_in_this_method": true, "net_moment_μB_per_formula_unit": 0.0, "dimensions_of_bonding": 3, "is_polar": false, "nearest_neighbours_Å": {"Rh–F": 1.89, "Cs–F": 3.0}, "neighbours": {"Cs": "9 F at 3.00 to 3.25 Å", "Rh": "6 F (4 at 1.89 and 2 at 2.00 Å) [RhF₆ octahedron, angles 85 to 95°]", "F1": "2 Rh at 2.00 Å (144° apart) and 1 Cs at 3.25 Å", "F2": "1 Rh at 1.89 Å and 2 Cs at 3.03 Å", "F3": "1 Rh at 1.89 Å and 2 Cs at 3.00 and 3.07 Å"}, "shortest_distances_of_other_pairs_Å": {"Rh–Rh": 3.81, "Cs–Cs": 3.86}, "lowest_mixture_of_other_formulas": [{"formula": "Cs2RhF6", "space_group": "P-3m1", "share_of_atoms": 0.429, "formation_energy_eV_per_atom": -2.474, "structure_is_from": "the Materials Project"}, {"formula": "CsRhF6", "space_group": "R-3", "share_of_atoms": 0.381, "formation_energy_eV_per_atom": -2.086, "structure_is_by_analogy": true}, {"formula": "RhF3", "space_group": "R-3c", "share_of_atoms": 0.191, "formation_energy_eV_per_atom": -1.811, "structure_is_from": "the Materials Project"}], "energy_above_that_mixture_meV_per_atom": 16}, "structure": {"cell": {"a": 7.622, "b": 8.466, "c": 8.31}, "sites": [["Cs", "4e", 0, 0.25, 0.7149], ["Rh", "4c", 0.25, 0.25, 0.25], ["F", "4e", 0, 0.25, 0.3235], ["F", "8g", 0.25, 0.0267, 0.25], ["F", "8i", 0.196, 0.25, 0.0283]], "relaxed_in": "r²SCAN", "before_relaxation": {"source": "a calculated one from the Alexandria database", "space_group": "Imma", "cell": {"a": 7.758, "b": 8.571, "c": 8.431}, "sites": [["Cs", "4e", 0, 0.25, 0.7167], ["Rh", "4c", 0.25, 0.25, 0.25], ["F", "4e", 0, 0.25, 0.324], ["F", "8g", 0.25, 0.0253, 0.25], ["F", "8i", 0.1978, 0.25, 0.0268]]}}, "notes_on_the_results": {"notes": ["Through its 6 F, Rh shares corners with 2 Rh (Rh–F–Rh 144°). That count leaves out Cs.", "The crystal lies 32 meV per atom above another structure of this formula, one built by analogy in space group P2_12_12_1. That structure has a formation energy of −2.215 eV per atom and 17.4 Å³ per atom, and is listed with 28 atoms in its primitive cell. On its own mesh of k-points, that structure's gap is 0.6 eV in r²SCAN (a full calculation may find another magnetic order, and a gap that differs by about 1 eV).", "The relaxed crystal is itself among the listed phases, one from Alexandria.", "The band gap is direct, at Γ.", "Without a U, the gap in r²SCAN of a compound with moments on an open d shell can be several times too narrow."]}, "run_times": {"relaxation_and_ground_state": ["The learned potential PET-MAD, first guess at the structure, which DFT may not use (14 atoms): 13 s on 4 vCPUs (Intel Xeon).", "r²SCAN single point, 6 runs (14 atoms): from 7 s (45 k-points, light settings) to 27 s (32 k-points, spin-polarised) on 4 vCPUs (Intel Xeon), summing to 1.7 min.", "r²SCAN single point, 8 runs (spin-polarised): from 8 s (28 atoms, 36 k-points, light settings) to 20 s (28 atoms, 32 k-points, light settings) on 16 vCPUs, summing to 94 s.", "r²SCAN relaxation (14 atoms, 4×4×4 k-mesh, spin-polarised, 6 steps): 13 s on 16 vCPUs (Intel Xeon).", "r²SCAN single point with band energies, 2 runs (14 atoms, 192 k-points, spin-polarised): 14 s (bands at 25 k-points) and 28 s (bands at 171 k-points) on 16 vCPUs (AMD EPYC).", "Together these used 47 vCPU-minutes."]}}